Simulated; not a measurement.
{"formula": "LiBC", "space_group": "P6_3/mmc", "property": "electronic permittivity and Born charges", "method": {"name": "HSE06 perturbation theory, with the ions held, on the structure from r²SCAN", "program": "dft", "known_error": "In our tests of HSE06 on 19 crystals without moments, the electronic permittivity was typically 2% from the measured one, and at worst 35% too low."}, "notes": ["The indices and the reflectance, at normal incidence, hold well below the gap and above the vibrations, and the polarisability is by Clausius and Mossotti's relation. A single permittivity is a mean over directions, and the single index and the reflectance follow from the mean electronic permittivity. The principal indices are listed lowest first, and the birefringence is their spread.", "Tensors have x along a and y in the plane of a and b, and a Born tensor is that of the atom at its site's listed position, with a row for each direction of the field.", "The structure's stability wasn't tested in HSE06."], "caution": "Some of these results are doubtful; see the notes after them.", "structure": {"cell": {"a": 2.74, "c": 7.003}, "sites": [["Li", "2a", 0, 0, 0], ["B", "2c", "1/3", "2/3", 0.25], ["C", "2d", "1/3", "2/3", 0.75]], "relaxed_in": "r²SCAN", "starting_structure": "a calculated one from the Materials Project"}, "values": {"electronic_permittivity": 9.33, "refractive_index": 3.06, "principal_refractive_indices": [2.692, 3.221, 3.221], "birefringence": 0.53, "reflectance_below_the_gap": 0.257, "electronic_polarisability_Å3_per_formula_unit": 4.0, "electronic_permittivity_tensor": [[10.4, 0, 0], [0, 10.4, 0], [0, 0, 7.25]], "born_charges_e": [{"site": "Li", "mean": 1.02, "tensor": [[0.81, 0, 0], [0, 0.81, 0], [0, 0, 1.44]]}, {"site": "B", "mean": 1.65, "tensor": [[2.32, 0, 0], [0, 2.32, 0], [0, 0, 0.32]]}, {"site": "C", "mean": -2.67, "tensor": [[-3.13, 0, 0], [0, -3.13, 0], [0, 0, -1.75]]}]}, "ground_state": {"method": "r²SCAN", "program": "dft", "energy_above_hull_meV_per_atom": 0, "magnetic_order": "none"}, "notes_on_the_results": {"notes": ["Where the gap without exact exchange is narrow or closed, as it is here, HSE06's electronic permittivity can be far off.", "The remaining notes are on the crystal's structure and ground state.", "At its size, the gap in r²SCAN is typically 20 to 40% too narrow, by our tests, and can be under half the real one."]}, "run_times": {"this_property": ["HSE06 single point (6 atoms, 147 k-points): 4 s on 16 vCPUs (Intel Xeon).", "HSE06 DFPT permittivity and Born charges with their ground state (6 atoms, 147 k-points, 3,200-point non-uniform k-mesh for the field's response in a reduced basis, 50-point k-mesh for the exact exchange in that response): 92 s on 16 vCPUs (AMD EPYC).", "Together these used 26 vCPU-minutes."]}}